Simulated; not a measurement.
{"formula": "Sn2Te5", "space_group": "C2/m", "property": "orbital make-up of the electronic states", "method": {"name": "r²SCAN+rVV10, with Löwdin's projections of the states", "program": "our DFT code", "known_error": "In our tests on 61 crystals, our DFT code and VASP agreed within 0.05 eV on a centre and 1 point on a share nine times in ten, but another choice of orbitals often changes a share by 10 to 60% of itself, and typically moves a centre by 0.1 eV, or by 0.3 for an early metal's d and 0.7 for a metal's p."}, "notes": ["Our DFT code projects the states on free atoms' orbitals, made orthogonal by Löwdin's method, and our own script averages over energy, so counts and shares are approximate.", "A shell's centre is the mean energy of the middle 80% of its filled states, over all its element's atoms, and its marks are the means around their 10% and 90% points. Its count includes its share of the bonds, so a formally empty shell has one too.", "Energies are from the valence-band top, and states are counted down to −17 eV. A shell may have gaps between its marks, so its centre is a mean and needn't be a level. Weight in a distant band can pull a mark far out, and the centre too.", "The shares of the highest filled and the lowest empty state are means over any states that are degenerate with them. Those within 0.3 eV can differ, since a flatter band nearby can outweigh that state.", "The rest of the states lies in shells that aren't named, such as most elements' outer s, or in no orbital, as between the atoms.", "These states are calculated without spin–orbit coupling, which would split Sn 5p and Te 5p."], "caution": "The crystal's structure or ground state is in some doubt; see the notes after the results.", "values": {"filled_shells": {"Sn 5s": {"electrons_per_atom": 1.8, "centre_eV": -6.55, "lower_mark_eV": -10.2, "upper_mark_eV": -1.5}, "Sn 5p": {"electrons_per_atom": 2.1, "centre_eV": null, "lower_mark_eV": null, "upper_mark_eV": -1.3}, "Te 5s": {"electrons_per_atom": 1.9, "centre_eV": -11.38, "lower_mark_eV": -13.1, "upper_mark_eV": -6.6}, "Te 5p": {"electrons_per_atom": 4.1, "centre_eV": -3.0, "lower_mark_eV": -6.2, "upper_mark_eV": -1.1}}, "shares_within_0.3_eV_of_the_valence_band_top_percent": {"Te 5p": 58, "Sn 5p": 23, "Sn 5s": 16, "Te 5s": 2, "the rest": 2}, "shares_within_0.3_eV_of_the_conduction_band_bottom_percent": {"Te 5p": 69, "Sn 5s": 16, "Sn 5p": 9, "Te 5s": 3, "the rest": 4}, "shares_of_the_highest_filled_state_percent": {"Te 5p": 59, "Sn 5p": 22, "Sn 5s": 16, "Te 5s": 2, "the rest": 2}, "shares_of_the_lowest_empty_state_percent": {"Te 5p": 73, "Sn 5s": 18, "Sn 5p": 6, "the rest": 4}}, "structure": {"cell": {"a": 14.419, "b": 4.288, "c": 9.673, "beta": 124.97}, "sites": [["Sn", "4i", 0.3779, 0, 0.6386], ["Te", "2a", 0, 0, 0], ["Te", "4i", 0.1191, 0, 0.5709], ["Te", "4i", 0.3899, 0, 0.0872]], "relaxed_in": "r²SCAN+rVV10", "starting_structure": "a calculated one from the Alexandria database"}, "ground_state": {"method": "r²SCAN+rVV10", "program": "our DFT code", "energy_above_hull_meV_per_atom": 74, "magnetic_order": "none"}, "notes_on_the_results": {"notes": ["Part of Sn 5p lies far down, among the s bands, which pull its lower mark down to −11.2 eV, and can pull its centre too, which comes out at −3.82 eV, so neither is given as a value.", "The remaining notes are on the crystal's structure and ground state.", "In r²SCAN+rVV10, a gap as narrow as this crystal's is often half the real one, or less."]}, "run_times": {"this_property": ["Our DFT code, r²SCAN+rVV10 single point with density of states (7 atoms, 8×8×8 k-mesh, 14×14×14 k-mesh for the density of states): 58 s on 16 vCPUs (AMD EPYC)."]}}